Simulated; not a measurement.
{"film": "amorphous SnO₂", "defect": "one added H", "series": "Added H atoms in amorphous SnO₂, from site to site", "method": "Plane-wave PAW DFT in our DFT code, at the one k-point (¼, ¼, ¼) and at the film's own fixed lattice. r²SCAN found the structures, with the middle of a smooth cutoff at 330 eV in the searches and then at 540 eV. HSE06, DD-PBE0 and HISS are single points at those structures, at 510 eV. DD-PBE0 has 1/ε∞ = 0.259 of exact exchange, by the film's calculated ε∞, and HISS is a double range-separated hybrid. An even number of electrons was relaxed without spin, and then tested for a lower magnetic state in r²SCAN, but in the hybrids only at saddles with a narrow gap. \"HSE06, relaxed\" is no single point, but has each structure converged again in HSE06. At each charge DFT relaxed starting structures about the site, and for a full shell that stayed there a learned potential proposed more. The lowest form at the site was taken, which needn't be the lowest in the cell. Where hops were searched, it then settled, step by step, into any lower minimum that it reaches with its electrons kept, either over less than 0.2 eV or, if that minimum is no hop away, by a way no higher than its lowest hop. Values are for the settled form unless they say otherwise. H was searched throughout one sphere, of radius 3.5 Å about an O, so its forms lie at different places. At +1 it's a hydroxyl. At −1 it was searched as H⁻ on metal, and separately as a hydroxyl beside two electrons that metals trap within 4.2 Å of the H, and a level takes the lower of those in each method unless it says otherwise. That second search mostly began by drawing two metals together as the O between them made way, or by making room for a lone pair on any Sn, Sb or Ge. It had no learned potential, hops or settling, so how fast its form arises is unknown, and charge 0 wasn't started from it. A hop moves an O or H by over 1.5 Å to another site, or changes what an H is bonded to. It keeps any trapped electrons at every minimum and saddle on its way, and in r²SCAN has a barrier back of at least 0.15 eV. Its barrier is r²SCAN's highest saddle over the start, with no zero-point energy or correction for images. Where it has several, those within 0.1 eV of that one were tested too, and some lower ones, as where its prefactor is large. Its rate adds the waiting time over any of them that lengthens the wait by a quarter or more in some method. An untested one may still be the slowest. A rate is along that one way, and counts no time in any minimum but the start. A hop's end may fall further. A single hop may be undone, so these aren't the activation energies of diffusion. Climbing-image nudged elastic bands (NEBs) ran towards the likeliest neighbouring minima. A saddle was sought at each hump, and any that converged was relaxed down both sides, until saddles, or NEBs with no hump, joined the two ends, or a few rounds had run. The lowest hops found are given, with each sort of end in turn. Rates are from harmonic transition-state theory with quantum modes and no thermal expansion, times Skodje and Truhlar's tunnelling factor for a parabolic barrier. A prefactor is one saddle's rate divided by exp(−barrier/kT), so it includes the zero-point energy, which the barrier leaves out. Every method's rate has r²SCAN's prefactor, in which any other mode within 15 cm⁻¹ of zero counts as 15. The modes are the whole cell's, at the lower cutoff. Structures and charges are r²SCAN's. A metal counts as bonded to O and to H within 2.6 and 2.35 Å for Sn. A bond to O is broken or made if it passes that by 0.15 Å on both sides. Coordinates are in Å from the O, the vacant site, the H or the middle of two H.", "film's_making": "The film is modelled by 6 cubic and periodic cells of 156 atoms, with no surface and no hydrogen of their own. They're fully oxidised (Sn at +4), so no cation dopes them, and they have no carriers. A learned potential cooled each from a melt, at 30 K/ps from 1,900 to 700 K, at no pressure. r²SCAN relaxed the cells to zero pressure, though a cube keeps a shear stress, mostly of 1 to 2 GPa, and aged them: it put a vacancy (neutral, and +2) or a proton at each O, or a hydride beside each metal atom, relaxed, undid that and relaxed again, and kept forms that were over 0.04 eV lower with no O–O or metal–metal bond. A wider search can still find lower ones. A sputtered or ALD film isn't made so, and its structure may differ.", "known_errors": "A random sample of defects was repeated, across some tens of amorphous oxides of In or Sn with various other cations. At the same structures, 55 r²SCAN barriers differed in VASP by 0.04 eV (root mean square; 5% of their mean). Against the RPA at the same structures, 227 barriers differed by 14% of their mean in r²SCAN, 8% in HSE06, 7% in DD-PBE0 and 18% in HISS (root mean squares). On average r²SCAN's were 7% lower, and HISS's 7% higher. The following tests are of the same methods in amorphous In–Ga–Zn oxides, and not in this film. At 34 sites r²SCAN's search was repeated with twice the effort and another seed. Of their 50 lowest barriers, 37 stayed within 0.05 eV. The rest moved by a median of 24%, and three several-fold, mostly as the defect began in another form. At the full cutoff and with opposite finite differences, 12 hops' r²SCAN prefactors moved by 0.08 of a decade (root mean square; 20%), but the harmonic approximation itself wasn't tested. Converged again in cells eight times as large, in r²SCAN at the lower cutoff, 61 barriers moved by 0.10 eV (root mean square; 12% of their mean), and most where the defect rearranges the film widely. Nine more had saddles whose filled level lay over r²SCAN's conduction edge or within 0.3 eV of it, and at least four of those ionised. Even with their electrons kept at the defect, the nine fell by 25% on average (17% in HSE06 at those structures), and two by over 75%. ", "lab_check": "Nothing that this method gives for defects in this film has been checked against measurements. Against six measured amorphous oxides with Sn or Mg, HSE06's gaps were on average 31% too narrow, and HISS's and DD-PBE0's 12 and 15% off (root mean squares). What follows is of the same method in oxides of In, Ga and Zn alone. We found no measurement of single hops in a film, or of H⁻'s, so only H⁺'s long-range diffusion was tested. For H⁺ in crystalline In₂O₃, HSE06's diffusivity at 450 °C was 6 times the measured one, within our bar of 30 times, but its activation energy was 44% (0.21 eV) too high, which misses our bar of 25%. In amorphous InGaZnO₄, HSE06's diffusivity (a geometric mean of eight cells) was off from four measured ones by a factor of 12 (from the logarithms' root mean square), within the bar of 30, being about 12 times too low at 100 °C and 19 times too high at 400. Its activation energy was 54% (0.44 eV) over the slope through those four, which misses the bar of 25%, and the other methods' were 46 to 68% over. The search was widened after the first comparison, in which HSE06 had a factor of 14 and 61%. The four are from one study, by way of a later paper's figure, of films rich in H whose ratio we took to be 1:1:1, and don't lie on one line: deuterium's slope up to 200 °C is 0.89 eV, and H's from 300 °C is 1.29. In crystalline ZnO, where we set no bar as measured slopes disagree, HSE06's diffusivity at 300 °C was about 85 times two measured ones, which traps may lower. Models of films' anneals and transistors' drift that were built on like calculations have missed their tests against measurements.", "cell": {"atoms": "Sn52 O104", "side_Å": 12.75, "film's_density_g/cm³": 6.41}, "site": "cell 6, site 133, an O that was chosen at random, apart from its cell's others", "charges": [{"charge": "+1", "start": {"hydrogen_is": "a hydroxyl", "hydrogen": [{"nearest_O_Å": 0.976, "next_O_Å": 2.31, "between_those_O_Å": 2.98, "nearest_O's_metals": "Sn at 2.12 Å (7 O), Sn at 2.32 Å (6 O), Sn at 2.43 Å (6 O)", "Bader_charge_e": 0.61}]}, "search": "15 relaxations at neighbouring places, 22 NEBs and 31 saddles", "hops": [{"hop": "the proton moves to another O", "saddles_on_the_way": 1, "H_moves_Å": [1.22], "film's_change": {"furthest_move": "Sn by 0.19 Å"}, "saddle": {"its_unstable_mode_moves_most": "H", "hydrogen": [{"nearest_O_Å": 1.139, "next_O_Å": 1.39, "between_those_O_Å": 2.51, "nearest_O's_metals": "Sn at 2.17 Å (6 O), Sn at 2.18 Å (6 O), Sn at 2.29 Å (6 O)", "Bader_charge_e": 0.63}], "atoms_within_3.5_Å_of_the_moving_H_xyz": "H 0.00 0.00 0.00; O 0.11 0.74 0.86; O -0.03 -1.11 -0.83; O -1.69 1.60 -0.87; O 0.46 -2.00 1.66; O 2.59 -0.47 0.22; Sn -1.12 -2.42 0.37; O -2.67 -0.82 0.23; Sn -0.30 -0.46 2.77; Sn 2.00 -1.11 -1.68; Sn 2.16 1.35 1.27; Sn -1.34 2.34 1.11; Sn -2.99 0.17 -1.49; O 1.55 0.65 3.04; O -1.73 -0.40 -3.00", "imaginary_wavenumber_cm⁻¹": 657}, "end": {"hydrogen_is": "a hydroxyl", "hydrogen": [{"nearest_O_Å": 0.982, "next_O_Å": 2.15, "between_those_O_Å": 2.57, "nearest_O's_metals": "Sn at 2.16 Å (6 O), Sn at 2.18 Å (6 O), Sn at 2.35 Å (6 O)", "Bader_charge_e": 0.64}]}, "end_over_the_start_eV": {"r²SCAN": 0.35, "HSE06": 0.33, "DD-PBE0": 0.32, "HISS": 0.27, "HSE06, relaxed": 0.32}, "barrier_eV": {"r²SCAN": 0.6, "HSE06": 0.63, "DD-PBE0": 0.64, "HISS": 0.7, "HSE06, relaxed": 0.63}, "barrier's_range_across_methods": {"eV": 0.1, "percent_of_their_mean": 16}, "zero-point_change_eV": -0.12, "rates": {"100 °C": {"prefactor_THz": 250.0, "log10_of_the_rate_per_second": {"r²SCAN": 6.3, "HSE06": 5.8, "DD-PBE0": 5.7, "HISS": 4.9, "HSE06, relaxed": 5.9}, "range_in_decades": 1.4, "H's_rate_over_D's": 3.5}, "250 °C": {"prefactor_THz": 83.0, "log10_of_the_rate_per_second": {"r²SCAN": 8.1, "HSE06": 7.8, "DD-PBE0": 7.7, "HISS": 7.1, "HSE06, relaxed": 7.8}, "range_in_decades": 1.0, "H's_rate_over_D's": 2.5}, "400 °C": {"prefactor_THz": 46.0, "log10_of_the_rate_per_second": {"r²SCAN": 9.2, "HSE06": 8.9, "DD-PBE0": 8.9, "HISS": 8.4, "HSE06, relaxed": 8.9}, "range_in_decades": 0.8, "H's_rate_over_D's": 2.0}}}, {"hop": "the proton moves to another O", "saddles_on_the_way": 1, "H_moves_Å": [1.78], "film's_change": {"furthest_move": "O by 0.24 Å"}, "saddle": {"its_unstable_mode_moves_most": "H", "hydrogen": [{"nearest_O_Å": 1.189, "next_O_Å": 1.29, "between_those_O_Å": 2.39, "nearest_O's_metals": "Sn at 2.11 Å (5 O), Sn at 2.22 Å (6 O), Sn at 2.30 Å (6 O)", "Bader_charge_e": 0.61}], "atoms_within_3.5_Å_of_the_moving_H_xyz": "H 0.00 0.00 0.00; O -0.80 0.16 -0.86; O 0.62 -0.82 0.78; Sn -0.20 -1.97 -0.95; Sn -2.30 0.76 0.51; O 1.58 -1.20 -1.48; O -0.95 2.15 1.10; Sn 2.78 -0.61 0.17; O -1.91 -0.30 2.16; O -1.47 -2.48 0.60; Sn -0.42 -1.88 2.29; Sn -0.79 1.18 -2.92; O 0.86 1.44 2.99; O -1.01 2.81 -1.79", "imaginary_wavenumber_cm⁻¹": 1108}, "end": {"hydrogen_is": "a hydroxyl", "hydrogen": [{"nearest_O_Å": 0.975, "next_O_Å": 2.24, "between_those_O_Å": 2.67, "nearest_O's_metals": "Sn at 2.19 Å (5 O), Sn at 2.27 Å (6 O), Sn at 2.30 Å (6 O)", "Bader_charge_e": 0.6}]}, "end_over_the_start_eV": {"r²SCAN": 0.32, "HSE06": 0.26, "DD-PBE0": 0.26, "HISS": 0.21, "HSE06, relaxed": 0.26}, "barrier_eV": {"r²SCAN": 0.71, "HSE06": 0.69, "DD-PBE0": 0.69, "HISS": 0.72, "HSE06, relaxed": 0.68}, "barrier's_range_across_methods": {"eV": 0.04, "percent_of_their_mean": 6}, "zero-point_change_eV": -0.09, "rates": {"100 °C": {"prefactor_THz": 140.0, "log10_of_the_rate_per_second": {"r²SCAN": 4.6, "HSE06": 4.9, "DD-PBE0": 4.8, "HISS": 4.4, "HSE06, relaxed": 5.0}, "range_in_decades": 0.6, "H's_rate_over_D's": 5.3}, "250 °C": {"prefactor_THz": 40.0, "log10_of_the_rate_per_second": {"r²SCAN": 6.8, "HSE06": 7.0, "DD-PBE0": 6.9, "HISS": 6.7, "HSE06, relaxed": 7.1}, "range_in_decades": 0.4, "H's_rate_over_D's": 3.1}, "400 °C": {"prefactor_THz": 21.0, "log10_of_the_rate_per_second": {"r²SCAN": 8.0, "HSE06": 8.2, "DD-PBE0": 8.1, "HISS": 7.9, "HSE06, relaxed": 8.3}, "range_in_decades": 0.3, "H's_rate_over_D's": 2.4}}}, {"hop": "the proton moves to another O", "saddles_on_the_way": 1, "H_moves_Å": [1.19], "film's_change": {"furthest_move": "O by 0.87 Å", "move_over_0.5_Å": "4 O", "bonds_broken": "2 Sn–O", "bonds_made": "1 Sn–O"}, "saddle": {"its_unstable_mode_moves_most": "H", "hydrogen": [{"nearest_O_Å": 1.193, "next_O_Å": 1.25, "between_those_O_Å": 2.32, "nearest_O's_metals": "Sn at 2.16 Å (6 O), Sn at 2.16 Å (6 O), Sn at 2.22 Å (7 O)", "Bader_charge_e": 0.61}], "atoms_within_3.5_Å_of_the_moving_H_xyz": "H 0.00 0.00 0.00; O 0.81 -0.76 -0.44; O -1.07 0.08 0.63; Sn -0.40 -1.87 1.07; Sn -2.17 0.99 -0.78; O -0.90 0.40 -2.32; O 0.92 1.71 1.69; O -0.90 2.47 -0.25; Sn -0.19 -1.57 -2.18; O 1.17 -1.20 2.23; O -1.44 -2.30 -0.66; Sn 2.82 -0.37 -1.13; Sn 0.48 0.39 3.31; O 3.26 0.28 0.81; O 1.64 -0.96 -2.78; O -1.35 -1.08 2.91", "imaginary_wavenumber_cm⁻¹": 960}, "end": {"hydrogen_is": "a hydroxyl", "hydrogen": [{"nearest_O_Å": 0.98, "next_O_Å": 1.93, "between_those_O_Å": 2.79, "nearest_O's_metals": "Sn at 2.05 Å (5 O), Sn at 2.19 Å (7 O)", "Bader_charge_e": 0.61}]}, "end_over_the_start_eV": {"r²SCAN": 0.41, "HSE06": 0.39, "DD-PBE0": 0.38, "HISS": 0.29, "HSE06, relaxed": 0.38}, "barrier_eV": {"r²SCAN": 0.78, "HSE06": 0.81, "DD-PBE0": 0.82, "HISS": 0.84, "HSE06, relaxed": 0.8}, "barrier's_range_across_methods": {"eV": 0.06, "percent_of_their_mean": 7}, "zero-point_change_eV": -0.09, "rates": {"100 °C": {"prefactor_THz": 160.0, "log10_of_the_rate_per_second": {"r²SCAN": 3.7, "HSE06": 3.2, "DD-PBE0": 3.2, "HISS": 2.9, "HSE06, relaxed": 3.5}, "range_in_decades": 0.8, "H's_rate_over_D's": 4.5}, "250 °C": {"prefactor_THz": 54.0, "log10_of_the_rate_per_second": {"r²SCAN": 6.2, "HSE06": 5.9, "DD-PBE0": 5.9, "HISS": 5.7, "HSE06, relaxed": 6.1}, "range_in_decades": 0.6, "H's_rate_over_D's": 2.9}, "400 °C": {"prefactor_THz": 31.0, "log10_of_the_rate_per_second": {"r²SCAN": 7.7, "HSE06": 7.4, "DD-PBE0": 7.4, "HISS": 7.2, "HSE06, relaxed": 7.5}, "range_in_decades": 0.4, "H's_rate_over_D's": 2.3}}}]}, {"charge": "−1", "start": {"hydrogen_is": "H on metal", "hydrogen": [{"nearest_O_Å": 2.677, "its_metals": "Sn at 1.71 Å (5 O)", "Bader_charge_e": -0.29}]}, "search": "43 relaxations at neighbouring places, 16 NEBs and 21 saddles", "ionising": "It can give electrons to the conduction band, as it becomes a hydroxyl. In r²SCAN the lowest such way found has its top 0.89 eV over the start. That is only an upper bound, and has no rate, since the band lies well over its true edge at this k-point.", "hops": [{"hop": "from H on metal to a hydroxyl", "saddles_on_the_way": 1, "H_moves_Å": [2.79], "film's_change": {"furthest_move": "O by 0.97 Å", "move_over_0.5_Å": "3 O", "bonds_broken": "2 Sn–O", "bonds_made": "2 Sn–O"}, "saddle": {"its_unstable_mode_moves_most": "H", "hydrogen": [{"nearest_O_Å": 1.656, "its_metals": "Sn at 1.77 Å (4 O)", "Bader_charge_e": -0.01}], "atoms_within_3.5_Å_of_the_moving_H_xyz": "H 0.00 0.00 0.00; O 0.74 -0.14 -1.48; Sn -0.82 -1.22 0.98; O -1.84 -1.67 -0.85; O 1.67 -1.99 0.58; Sn -0.82 -0.91 -2.43; Sn 2.07 -1.68 -1.33; O -0.04 -0.69 2.95; O 0.24 2.19 2.27; O -2.11 0.70 -2.41; O 2.63 1.92 0.78; O 0.49 -2.69 -2.03", "imaginary_wavenumber_cm⁻¹": 786}, "end": {"hydrogen_is": "a hydroxyl", "hydrogen": [{"nearest_O_Å": 0.981, "next_O_Å": 1.96, "between_those_O_Å": 2.83, "nearest_O's_metals": "Sn at 2.04 Å (6 O), Sn at 2.20 Å (5 O)", "Bader_charge_e": 0.65}], "trapped_electrons": {"of_the_highest_filled_level": "Sn with 4 O has 35% (and gains 0.92 e)"}}, "end_over_the_start_eV": {"r²SCAN": -1.04, "HSE06": -1.09, "DD-PBE0": -1.07, "HISS": -0.91, "HSE06, relaxed": -1.1}, "barrier_eV": {"r²SCAN": 0.89, "HSE06": 0.85, "DD-PBE0": 0.87, "HISS": 0.96, "HSE06, relaxed": 0.86}, "barrier's_range_across_methods": {"eV": 0.11, "percent_of_their_mean": 13}, "zero-point_change_eV": -0.04, "rates": {"100 °C": {"prefactor_THz": 660.0, "log10_of_the_rate_per_second": {"r²SCAN": 2.8, "HSE06": 3.3, "DD-PBE0": 3.1, "HISS": 1.8, "HSE06, relaxed": 3.2}, "range_in_decades": 1.5, "H's_rate_over_D's": 2.1}, "250 °C": {"prefactor_THz": 450.0, "log10_of_the_rate_per_second": {"r²SCAN": 6.1, "HSE06": 6.4, "DD-PBE0": 6.3, "HISS": 5.4, "HSE06, relaxed": 6.3}, "range_in_decades": 1.1, "H's_rate_over_D's": 1.7}, "400 °C": {"prefactor_THz": 380.0, "log10_of_the_rate_per_second": {"r²SCAN": 7.9, "HSE06": 8.2, "DD-PBE0": 8.1, "HISS": 7.4, "HSE06, relaxed": 8.1}, "range_in_decades": 0.8, "H's_rate_over_D's": 1.6}}, "notes": ["At the end, in r²SCAN, the highest filled level lies over the conduction edge or within 0.3 eV of it, so in a larger cell the band may take its electrons."]}, {"hop": "from H on metal to a hydroxyl", "saddles_on_the_way": 2, "H_moves_Å": [2.78], "film's_change": {"furthest_move": "Sn by 0.99 Å", "move_over_0.5_Å": "1 Sn and 2 O", "bonds_broken": "3 Sn–O", "bonds_made": "2 Sn–O"}, "saddle": {"its_unstable_mode_moves_most": "H", "hydrogen": [{"nearest_O_Å": 1.468, "its_metals": "Sn at 2.00 Å (5 O)", "Bader_charge_e": 0.16}], "atoms_within_3.5_Å_of_the_moving_H_xyz": "H 0.00 0.00 0.00; O -0.48 0.39 1.33; Sn 1.22 -0.95 -1.26; O -0.88 -2.15 -0.42; O 2.03 -1.01 0.98; Sn 1.44 0.90 1.91; O -2.44 1.12 -0.28; O 2.15 1.95 0.30; Sn -2.04 1.83 1.67; O -0.28 -2.45 2.14; O 0.07 2.79 -1.74; O 0.05 -1.85 -2.75; O -1.08 3.20 0.49", "imaginary_wavenumber_cm⁻¹": 1336}, "end": {"hydrogen_is": "a hydroxyl", "hydrogen": [{"nearest_O_Å": 0.995, "next_O_Å": 1.94, "between_those_O_Å": 2.85, "nearest_O's_metals": "Sn at 2.19 Å (6 O), Sn at 2.19 Å (6 O), Sn at 2.34 Å (6 O)", "Bader_charge_e": 0.65}], "trapped_electrons": {"of_the_highest_filled_level": "Sn with 4 O has 34% (and gains 0.96 e)"}}, "end_over_the_start_eV": {"r²SCAN": 0.16, "HSE06": 0.18, "DD-PBE0": 0.22, "HISS": 0.5, "HSE06, relaxed": 0.18}, "barrier_eV": {"r²SCAN": 1.55, "HSE06": 1.62, "DD-PBE0": 1.66, "HISS": 1.95, "HSE06, relaxed": 1.64}, "barrier's_range_across_methods": {"eV": 0.4, "percent_of_their_mean": 24}, "zero-point_change_eV": -0.1, "rates": {"100 °C": {"prefactor_THz": 6000.0, "log10_of_the_rate_per_second": {"r²SCAN": -5.1, "HSE06": -6.1, "DD-PBE0": -6.6, "HISS": -10.6, "HSE06, relaxed": -6.4}, "range_in_decades": 5.4, "H's_rate_over_D's": 5.1}, "250 °C": {"prefactor_THz": 1500.0, "log10_of_the_rate_per_second": {"r²SCAN": 0.3, "HSE06": -0.4, "DD-PBE0": -0.8, "HISS": -3.6, "HSE06, relaxed": -0.7}, "range_in_decades": 3.9, "H's_rate_over_D's": 2.5}, "400 °C": {"prefactor_THz": 880.0, "log10_of_the_rate_per_second": {"r²SCAN": 3.4, "HSE06": 2.8, "DD-PBE0": 2.6, "HISS": 0.3, "HSE06, relaxed": 2.6}, "range_in_decades": 3.0, "H's_rate_over_D's": 2.0}}, "notes": ["At the end, in r²SCAN, the highest filled level lies over the conduction edge or within 0.3 eV of it, so in a larger cell the band may take its electrons."]}]}], "note_on_the_runs": "A run of rough relaxations has up to four, with the time of all and the steps of the longest.", "run_times": ["rough r²SCAN relaxations of a search, in our DFT code, 16 runs (157 atoms): 258 to 1,343 s each on 4 vCPUs (AMD EPYC, Intel Xeon).", "rough r²SCAN bands, with their saddles and descents, in our DFT code, 38 runs (157 atoms): 601 to 7,538 s each on 4 vCPUs (AMD EPYC, Intel Xeon).", "r²SCAN saddle search and single point, in our DFT code, 6 runs (157 atoms): 336 to 450 s each on 8 vCPUs (AMD EPYC 9755, Intel Xeon).", "single points in HSE06, DD-PBE0, HISS, with the search for lower states, in our DFT code, 10 runs (157 atoms): 36 to 41 s each on one H100.", "HSE06 saddle search and single point, in our DFT code, 5 runs (157 atoms): 27 to 28 s each on one H100.", "r²SCAN relaxation and single point, in our DFT code, 5 runs (157 atoms): 221 to 310 s each on 8 vCPUs (Intel Xeon).", "HSE06 relaxation and single point, in our DFT code, 5 runs (157 atoms): 21 to 24 s each on one H100.", "the whole cell's rough r²SCAN force constants, by finite differences, in our DFT code, 7 runs (157 atoms): 142 to 177 s each on one H100."]}